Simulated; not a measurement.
{"material": "amorphous Si₉₁Mg₉ oxynitride with 60% N", "family": "silicate glasses and oxynitrides", "design": {"base": "Si", "second": "Mg", "second_percent": 9, "third": null, "third_percent": 0, "fourth": null, "fourth_percent": 0, "nitrogen": 60}, "nominal_atomic_percent": {"Mg": 3.64, "N": 35.7, "O": 23.8, "Si": 36.85}, "method": "One cell of this glass, which learned potentials quenched from the melt and DFT then relaxed. One cell's values scatter about the glass's. Springs kept the hot anions from pairing. So fast a quench leaves more disorder than a real glass has, and the composition may really crystallise or unmix. VASP then calculated the cells in r²SCAN+rVV10 at one k-point, without spin. A cell counts as relaxed if no force is over 0.15 eV/Å. A learned potential proposes how the ions follow a strain or a field, and directions in which it slides are pinned. That can leave one cell's modulus a fifth too high. The moduli are Voigt's averages, an upper bound. Neighbours are counted within 1.32 times the cation's usual distance to its three nearest anions, and their means are over the cations. The mean bond length averages each kind of bond's median. The formation energy is from the elements' crystals and molecules, whose runs had their own cutoff and k-meshes, with no correction. The electrons' responses are plain r²SCAN's. The spectrum is of independent electrons on a finer mesh, with the empty bands raised by HSE06's shift. Tauc's line is fitted where α is 30,000 to 200,000 per cm, and no gap is given where it ends well below the cells' lowest transitions. The index is at 633 nm, from ε∞ in a finite field, with that spectrum's dispersion.", "check_against_measurements": {"summary": "Against measurements on dense films and bulk glasses of oxides and oxynitrides, this method's mean error, and its root-mean-square error in a change, were: density 1% low and 5% (45 cases); Young's modulus 18% low and 21% (29 cases); index 1% high and 3% (34 cases); dielectric constant κ 3% low and 37% (76 cases); Tauc gap 13% low and 23% (31 cases, and 1 with no value). Over amorphous materials of all sorts, they were 1% high and 2% for 50 bond lengths, and 1% high and 13% for 53 coordination numbers. No formation energy or thermal conductivity was compared.", "properties": {"density": {"bar": "met", "least_change_taken_as_resolved": "12%"}, "Young's modulus": {"bar": "missed, with an error in a change of 21% (23% among films), against a bar of 11% and 64% for predicting no change", "least_change_taken_as_resolved": "26%"}, "refractive index": {"bar": "missed, with an error in a change of 4.1% among films, against a bar of 3.5% and 19% for predicting no change", "least_change_taken_as_resolved": "7%"}, "dielectric constant κ": {"bar": "missed, with an error in a change of 37% (45% among films), against a bar of 15% and 90% for predicting no change", "least_change_taken_as_resolved": "57%"}, "Tauc gap": {"bar": "missed, with an error in a change of 23%, against a bar of 9% and 39% for predicting no change", "least_change_taken_as_resolved": "26%"}, "mean bond length": {"bar": "missed, with an error in a change of 2.7% among films, against a bar of 2% and 22% for predicting no change", "least_change_taken_as_resolved": "4%"}, "mean coordination number": {"bar": "missed, with an error in a change of 13% (15% among films), against a bar of 10% and 69% for predicting no change", "least_change_taken_as_resolved": "17%"}}}, "atoms_in_the_cell": {"Mg": 4, "N": 36, "O": 24, "Si": 37}, "density_g_per_cm3": 2.742, "youngs_modulus_gpa": 165.757, "mean_coordination": 4.0, "mean_bond_length_angstrom": 1.744, "formation_energy_ev_per_atom": -1.706, "static_dielectric_constant": 7.089, "refractive_index": 1.819, "tauc_gap_ev": 4.566, "bulk_modulus_gpa": 112.219, "shear_modulus_gpa": 66.101, "electronic_dielectric_constant": 3.23, "hse06_gap_between_levels_at_gamma_ev": 4.505, "failures": [], "structure_from_the_learned_potential": {"cubic_cell_side_angstrom": 10.714, "positions_angstrom": {"Mg": [[5.497, 9.851, 7.507], [6.556, 4.771, 10.68], [10.364, 6.125, 7.125], [2.746, 9.628, 6.778]], "N": [[7.35, 1.211, 3.355], [6.793, 0.959, 7.634], [8.797, 2.95, 7.972], [4.274, 4.449, 3.347], [10.177, 8.082, 3.257], [7.03, 4.061, 4.641], [1.536, 5.091, 7.377], [0.607, 3.594, 1.122], [5.331, 2.346, 5.318], [8.877, 9.763, 1.311], [3.709, 9.33, 3.154], [7.683, 8.04, 10.203], [4.677, 5.504, 5.797], [3.056, 6.657, 9.422], [8.464, 1.786, 5.639], [6.171, 9.537, 1.78], [4.14, 8.077, 0.441], [4.719, 1.268, 2.578], [9.763, 7.797, 5.976], [4.912, 5.479, 0.662], [9.531, 4.592, 5.928], [1.612, 8.873, 5.131], [10.707, 0.902, 0.553], [8.991, 3.154, 0.457], [4.137, 8.285, 5.856], [6.729, 3.031, 9.62], [0.51, 2.521, 6.526], [6.24, 3.708, 2.032], [8.437, 0.841, 9.834], [8.971, 3.659, 3.163], [7.997, 8.398, 7.847], [6.294, 3.494, 7.198], [5.399, 7.535, 8.202], [4.274, 1.581, 9.131], [3.72, 9.53, 8.656], [7.365, 5.587, 8.894]], "O": [[7.915, 9.796, 5.304], [2.959, 1.044, 4.603], [3.321, 3.136, 1.287], [7.803, 7.426, 2.03], [0.453, 2.425, 9.223], [5.219, 7.04, 2.765], [8.556, 6.202, 4.047], [2.501, 0.133, 10.615], [9.773, 5.741, 1.716], [2.346, 5.742, 1.227], [3.085, 2.777, 6.647], [9.912, 0.572, 7.683], [0.827, 9.542, 1.704], [9.826, 10.694, 3.715], [2.331, 4.184, 9.876], [4.24, 0.268, 6.572], [2.86, 6.739, 4.008], [6.783, 7.394, 5.841], [10.117, 6.923, 8.87], [1.859, 0.499, 8.041], [2.107, 0.88, 2.344], [6.672, 1.305, 0.868], [10.088, 9.435, 9.639], [2.101, 4.384, 4.915]], "Si": [[4.085, 8.075, 9.326], [4.788, 8.51, 2.015], [8.623, 4.698, 4.557], [8.444, 0.45, 4.491], [10.111, 9.596, 2.491], [2.27, 5.349, 8.79], [2.169, 4.166, 0.803], [7.503, 4.039, 8.349], [8.486, 1.225, 8.192], [5.652, 4.078, 5.648], [0.569, 1.478, 7.892], [3.11, 8.296, 4.501], [9.131, 6.855, 2.719], [3.393, 5.31, 4.542], [5.216, 7.139, 6.381], [7.702, 2.122, 10.693], [9.193, 8.181, 9.123], [1.435, 0.196, 1.076], [6.236, 0.522, 2.198], [6.803, 2.031, 6.231], [7.002, 7.253, 8.788], [3.182, 0.341, 9.159], [3.88, 1.605, 5.815], [10.577, 2.5, 0.017], [7.556, 8.696, 1.054], [9.766, 4.107, 1.722], [9.572, 2.999, 6.418], [4.573, 3.005, 2.315], [0.115, 8.272, 4.836], [1.763, 3.723, 6.376], [7.346, 3.024, 3.245], [9.526, 10.555, 10.657], [3.58, 6.442, 0.377], [3.384, 0.364, 3.185], [8.159, 8.324, 6.148], [5.262, 5.43, 2.298], [5.676, 2.118, 8.591]]}}, "structure_relaxed_by_dft": {"cubic_cell_side_angstrom": 10.703, "positions_angstrom": {"Mg": [[5.466, 9.828, 7.449], [6.567, 4.775, 10.672], [10.354, 6.112, 7.114], [2.719, 9.624, 6.789]], "N": [[7.34, 1.199, 3.362], [6.774, 0.954, 7.62], [8.785, 2.938, 7.96], [4.265, 4.447, 3.35], [10.172, 8.074, 3.256], [7.026, 4.047, 4.654], [1.529, 5.093, 7.361], [0.604, 3.593, 1.124], [5.318, 2.344, 5.312], [8.877, 9.752, 1.31], [3.712, 9.329, 3.162], [7.679, 8.048, 10.184], [4.656, 5.497, 5.796], [3.054, 6.662, 9.409], [8.464, 1.773, 5.638], [6.167, 9.524, 1.778], [4.144, 8.065, 0.445], [4.71, 1.264, 2.576], [9.765, 7.777, 5.963], [4.899, 5.455, 0.656], [9.525, 4.591, 5.928], [1.615, 8.889, 5.128], [10.7, 0.9, 0.546], [8.984, 3.142, 0.462], [4.14, 8.293, 5.867], [6.724, 3.029, 9.614], [0.512, 2.512, 6.516], [6.231, 3.709, 2.038], [8.426, 0.837, 9.82], [8.959, 3.653, 3.17], [8.012, 8.371, 7.833], [6.279, 3.485, 7.202], [5.395, 7.53, 8.193], [4.264, 1.607, 9.113], [3.734, 9.533, 8.65], [7.363, 5.582, 8.893]], "O": [[7.91, 9.774, 5.292], [2.935, 1.073, 4.587], [3.305, 3.129, 1.294], [7.797, 7.417, 2.021], [0.464, 2.424, 9.211], [5.218, 7.026, 2.752], [8.537, 6.201, 4.046], [2.514, 0.129, 10.608], [9.767, 5.73, 1.725], [2.35, 5.744, 1.239], [3.082, 2.793, 6.638], [9.904, 0.561, 7.672], [0.836, 9.52, 1.69], [9.835, 10.675, 3.719], [2.318, 4.202, 9.872], [4.208, 0.264, 6.548], [2.855, 6.747, 4.017], [6.775, 7.371, 5.844], [10.138, 6.903, 8.868], [1.864, 0.496, 8.038], [2.089, 0.882, 2.34], [6.664, 1.308, 0.876], [10.095, 9.419, 9.626], [2.077, 4.386, 4.898]], "Si": [[4.088, 8.078, 9.323], [4.781, 8.506, 2.019], [8.613, 4.699, 4.56], [8.445, 0.446, 4.488], [10.112, 9.583, 2.484], [2.253, 5.363, 8.777], [2.161, 4.168, 0.81], [7.5, 4.033, 8.343], [8.472, 1.213, 8.176], [5.637, 4.075, 5.648], [0.571, 1.47, 7.879], [3.115, 8.303, 4.509], [9.122, 6.851, 2.721], [3.38, 5.309, 4.539], [5.205, 7.128, 6.385], [7.692, 2.116, 10.683], [9.202, 8.161, 9.112], [1.435, 0.191, 1.065], [6.227, 0.516, 2.201], [6.796, 2.022, 6.211], [6.997, 7.249, 8.774], [3.192, 0.352, 9.152], [3.863, 1.612, 5.803], [10.57, 2.499, 0.013], [7.553, 8.693, 1.049], [9.754, 4.095, 1.728], [9.562, 2.995, 6.412], [4.563, 2.997, 2.316], [0.124, 8.274, 4.831], [1.752, 3.72, 6.363], [7.337, 3.018, 3.249], [9.52, 10.541, 10.638], [3.575, 6.437, 0.373], [3.367, 0.37, 3.183], [8.157, 8.299, 6.133], [5.253, 5.414, 2.292], [5.672, 2.13, 8.571]]}}, "run_times": ["melt and quench on the learned potential PET-MAD-S 1.6 (with VASP's single points, to correct its pressure), 6 runs (99 to 102 atoms): 6,723 to 10,275 s each on 4 vCPUs (AMD EPYC).", "r²SCAN+rVV10 relaxation in VASP, 6 runs (99 to 102 atoms): 279 to 562 s each on 16 vCPUs (AMD EPYC).", "r²SCAN response to a field in VASP, 4 runs (99 to 101 atoms): 363 to 1,032 s each on 16 vCPUs (AMD EPYC, Intel Xeon).", "r²SCAN+rVV10 force constants in VASP, 4 runs (99 to 101 atoms): 396 to 660 s each on 16 vCPUs (AMD EPYC, Intel Xeon).", "r²SCAN+rVV10 elastic constants in VASP, 6 runs (99 to 102 atoms): 526 to 749 s each on 16 vCPUs (AMD EPYC, Intel Xeon).", "HSE06 levels in VASP, 4 runs (99 to 101 atoms): 87 to 167 s each on 16 vCPUs (AMD EPYC, Intel Xeon).", "r²SCAN optical spectrum in VASP, 4 runs (99 to 101 atoms): 333 to 363 s each on 16 vCPUs (AMD EPYC, Intel Xeon)."]}